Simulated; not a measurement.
{"formula": "MgZn7Se8", "space_group": "F-43m", "property": "a dopant's or impurity's charge states, levels and formation energy", "of": {"defect": "Cu on Zn's site", "site": ["Zn", "4b", 0.5, 0.5, 0.5]}, "series": ["Guests on Zn's site in MgZn7Se8 (F-43m)", "Cu on Zn's site in different crystals"], "results": {"r²SCAN": {"method": {"name": "r²SCAN supercell at one k-point, searched from several starting structures in PBEsol, corrected for its size, and set against HSE06's band edges, with the energies of the states that are stable or nearly so from a larger supercell of 128 atoms", "program": "VASP 6.6.1 for the supercells and the alignment of the band edges, and our DFT code for the host's permittivities, gap in HSE06 and competing phases, with our own scripts for the search, the relaxations and the size correction", "known_error": "As it's run here, against 45 measured levels of 3d metals on a site (19 in Si or Ge), this method was 0.21 eV off on average, or 17% of the gap (101% at worst), and mostly too high, where guessing mid-gap is 24% off. Any that it didn't find in the gap (8) count as at its edge. That missed our pass mark, since it often mistook the change from one guest to another. As it's run here, 30 levels of 3d metals were 0.19 eV from measured ones on average, or 22% of their mean depth, and mostly too high. Any that it didn't find in the gap (1) count as at its edge. The tests of the method as it's run here weren't blind: the calculation, and our rules for which values count, were refined after results on those cases had been seen, though nothing was fitted to them. With earlier builds and no larger supercell, a blind test passed our mark on 28 levels of Ti to Cu, nearly all in tetrahedral semiconductors, whose depths were 0.18 eV from measured ones on average (21% of the mean depth), though both in gaps of over 3.5 eV were 0.8 eV too high. Localised holes have come out as much as 0.8 eV too deep, which for Zn in Ga₂O₃ was 108% of the measured depth. Formation energies were checked only for 8 interstitial 3d metals in Si, and were 0.43 eV (16%) from measured ones on average, and mostly too low.", "formation_energies": "They are VASP's, all raised by 0.06 eV, which is our DFT code's difference from it on single points at a charge of −1, each with its own elements. That is because VASP's PAW files here are lighter."}, "values": {"host_band_gap_in_HSE06_eV": 2.5, "stable_charges": [0, -1], "further_charges_may_be_stable": true, "transition_levels": [{"charges": "0/-1", "rests_on": "the carrier's orbital in the distorted cell without it, which avoids self-interaction", "above_valence_band_eV": 1.22, "below_conduction_band_eV": 1.28, "kind": "hole localised at the defect"}], "formation_energy_with_fermi_level_at_valence_band_top_eV": {"0": 0.32, "-1": 1.54}, "formation_energy_with_fermi_level_in_mid_gap_eV": 0.29, "growth_for_these_energies": {"favours_the_defect": "most", "chemical_potentials_from_elements_at_0_K_eV": {"Cu": -0.37, "Zn": -1.67}, "in_equilibrium_with": ["the phases into which the crystal would decompose, in its place", "solid CuSe from our own calculations", "solid ZnSe from the Materials Project"]}, "unpaired_electrons": {"0": 1, "-1": 0}, "capture_of_a_carrier": {"charge_before": 0, "captures": "electron", "zero_phonon_line_eV": 1.28, "relaxation_energy_eV": 0.18, "mean_phonon_energy_meV": 22, "huang_rhys_factor": 8.0, "classical_barrier_to_nonradiative_capture_eV": 1.72, "emission_peak_if_radiative_eV": 1.1, "emission_width_at_300_K_eV": 0.23}}, "bader_charges": {"method": "Bader's partition of r²SCAN's density in our DFT code, on VASP's structures and spins, in units of e. They are usually much smaller than formal charges.", "by_the_cell's_charge": {"−1": {"guest": 0.41, "atom_that_it_replaces": 0.84, "nearest_neighbours": [{"element": "Se", "count": 4, "mean_charge": -0.82, "in_the_perfect_crystal": -0.84}]}}}, "second_code": {"method": "Our DFT code repeated the stable states in r²SCAN as single points on VASP's structures and spins, with its own PAW files and its own energies of the elements. It then searched each for a lower electronic state, with the spin free and the atoms held. The structures, the band edges, any change in a larger supercell and any hydrogen-like estimate are taken from the first calculation, so those aren't checked. For a localised carrier only the closed shell at its structure was repeated, since its energy is taken from that.", "levels_above_valence_band": {"(0/−1)": {"VASP_eV": 1.22, "dft_eV": 1.22, "difference_as_percent_of_the_gap": 0.2}}, "formation_energy_from_the_elements_in_mid_gap": {"VASP_eV": 1.53, "dft_eV": 1.59, "difference_as_percent": 3.8}, "search_by_charge": {"−1": "It found no state more than 0.05 eV lower."}}}, "HSE06": {"method": {"name": "HSE06 supercell at one k-point, with the atoms relaxed from where r²SCAN left them after a search in PBEsol, and corrected for its size, with r²SCAN's changes of energy in a larger supercell of 128 atoms", "program": "Our DFT code, after the semilocal runs in VASP 6.6.1, with our own scripts for the search, the relaxations and the size correction", "known_error": "As it's run here, against 45 measured levels of 3d metals on a site (19 in Si or Ge), this method was 0.18 eV off on average, or 16% of the gap (101% at worst), where guessing mid-gap is 24% off. Any that it didn't find in the gap (7) count as at its edge. That missed our pass mark, since it often mistook the change from one guest to another. As it's run here, 30 levels of 3d metals were 0.18 eV from measured ones on average, or 21% of their mean depth. Any that it didn't find in the gap (5) count as at its edge. The tests of the method as it's run here weren't blind: the calculation, and our rules for which values count, were refined after results on those cases had been seen, though nothing was fitted to them. It usually binds a localised hole less deeply than the study in r²SCAN does."}, "values": {"host_band_gap_eV": 2.5, "stable_charges": [0, -1], "further_charges_may_be_stable": true, "transition_levels": [{"charges": "0/-1", "above_valence_band_eV": 0.8, "below_conduction_band_eV": 1.7}], "capture_of_a_carrier": {"charge_before": 0, "captures": "electron", "zero_phonon_line_eV": 1.7, "relaxation_energy_eV": 0.2, "mean_phonon_energy_meV": 24, "huang_rhys_factor": 8.2, "classical_barrier_to_nonradiative_capture_eV": 2.87, "emission_peak_if_radiative_eV": 1.5, "emission_width_at_300_K_eV": 0.25}}}, "DD-RSH-CAM": {"method": {"name": "DD-RSH-CAM supercell at one k-point, with the atoms relaxed from where r²SCAN left them after a search in PBEsol, and corrected for its size, with r²SCAN's changes of energy in a larger supercell of 128 atoms", "program": "Our DFT code, after the semilocal runs in VASP 6.6.1, with our own scripts for the search, the relaxations and the size correction", "known_error": "As it's run here, against 42 measured levels of 3d metals on a site (19 in Si or Ge), this method was 0.23 eV off on average, or 19% of the gap (89% at worst), where guessing mid-gap is 24% off. Any that it didn't find in the gap (7) count as at its edge. That missed our pass mark, since it often mistook the change from one guest to another. It gave no value for 3 more. As it's run here, 27 levels of 3d metals were 0.44 eV from measured ones on average, or 51% of their mean depth. We count that as a miss. Any that it didn't find in the gap (7) count as at its edge. It gave no value for 3 more, which may be the harder ones. The tests of the method as it's run here weren't blind: the calculation, and our rules for which values count, were refined after results on those cases had been seen, though nothing was fitted to them. Localised holes have come out over 1 eV too deep, which for Li in MgO is over 150% of the measured depth."}, "values": {"host_band_gap_eV": 3.2, "stable_charges": [0, -1], "further_charges_may_be_stable": true, "transition_levels": [{"charges": "0/-1", "above_valence_band_eV": 1.84, "below_conduction_band_eV": 1.36}], "capture_of_a_carrier": {"charge_before": 0, "captures": "electron", "zero_phonon_line_eV": 1.36, "relaxation_energy_eV": 0.2, "mean_phonon_energy_meV": 25, "huang_rhys_factor": 7.9, "classical_barrier_to_nonradiative_capture_eV": 1.68, "emission_peak_if_radiative_eV": 1.16, "emission_width_at_300_K_eV": 0.25}}}}, "agreement": "The functionals r²SCAN, HSE06 and DD-RSH-CAM agree that this defect can turn negative (an acceptor level), and that it is stable at a charge of 0 and −1. A level counts here however deep it is, and needn't dope the crystal. Further charges may be stable in each. The one level that can be compared is (0/−1): r²SCAN, HSE06 and DD-RSH-CAM put it 49%, 32% and 58% of the way up their gaps, and differ by 26% of the gap. These results aren't independent: the hybrids start from r²SCAN's structures and spins, or from each other's, and try no other charge, and r²SCAN takes HSE06's band edges.", "formation_energy_from_the_elements_in_mid_gap": {"about": "The guest comes from its element at 0 K, and any atom that it replaces returns to its own, so no compound limits their chemical potentials. The Fermi level is in the middle of HSE06's gap, and each method has its own lowest charge there. The elements have r²SCAN's structures and magnetic orders in each method, but for weak moments and moves worth under 0.05 eV, and any change that r²SCAN found in a larger supercell is added in each. Unless it's noted otherwise, the r²SCAN and rev-vdW-DF2 values are VASP's, shifted by our DFT code's difference from it on single points in r²SCAN. The HSE06 value comes from the same code and supercells as its levels, with no dispersion forces. The rev-vdW-DF2 value comes from single points in VASP on r²SCAN's structures and spins, at each charge within 0.5 eV of the lowest in r²SCAN. HSE06's and rev-vdW-DF2's formation energies haven't been checked against measurements.", "r²SCAN": {"program": "VASP, shifted towards our DFT code", "charge": -1, "energy_eV": 1.59}, "HSE06": {"program": "our DFT code", "charge": -1, "energy_eV": 1.43, "by_charge_with_fermi_level_at_valence_band_top_eV": {"0": 1.88, "−1": 2.68}}, "rev-vdW-DF2": {"program": "VASP, shifted towards our DFT code", "charge": -1, "energy_eV": 1.44}, "agreement": {"on_the_sign": "they agree", "spread_eV": 0.16, "spread_as_percent_of_the_mean_size": 11}}, "explaining_quantities": {"about": "These are for the first supercell, and the charges that came out stable, except those whose energy is only an estimate. Each functional relaxes from the last one's structure, and stops once it's predicted to gain under 8 meV more (16 in r²SCAN, after its first step), so distances may be a few hundredths of an Å off its own minimum, or still the last one's. One k-point can split bonds that should be equal, by as much as 6% for a soft centre in a narrow gap, and so a splitting of that size doesn't show a real distortion. A guest's move off its site may be false too. Orbitals are Kohn–Sham ones at the supercell's one k-point, which misses the band edges, and count from that functional's own valence-band top with no correction for the cell's charge, so they aren't transition levels. The nearest atoms needn't all be bonded.", "host_band_edges_on_r²SCAN's_structure_with_the_mean_potentials_aligned": {"r²SCAN": {"valence_band_top_eV": 0.0, "conduction_band_bottom_eV": 1.95}, "HSE06": {"valence_band_top_eV": -0.34, "conduction_band_bottom_eV": 2.16}}, "host_static_permittivity_in_r²SCAN_principal_values": [9.2, 9.2, 9.2], "r²SCAN": {"moments_and_shares": "within VASP's atomic spheres", "nearest_atoms_of_the_replaced_atom_Å": {"Se": [2.47, 2.47, 2.47, 2.47]}, "by_charge": {"0": {"nearest_atoms_Å": {"Se": [2.44, 2.45, 2.45, 2.47]}, "guest_off_its_site_Å": 0.03, "largest_move_of_a_host_atom_Å": 0.06, "percent_of_the_trapped_carrier_on_the_guest": 69}, "-1": {"no_atom_moved_in_this_functional": true, "nearest_atoms_Å": {"Se": [2.4, 2.42, 2.42, 2.43]}, "guest_off_its_site_Å": 0.01, "largest_move_of_a_host_atom_Å": 0.06, "the_cell's_moment_μB": 0, "highest_filled_orbital": {"eV": 0.7, "percent_on_the_guest": 65}, "lowest_empty_orbital": {"eV": 2.87, "percent_on_the_guest": 1}}}}, "HSE06": {"moments_and_shares": "Hirshfeld's and Voronoi's, in our DFT code", "nearest_atoms_of_the_replaced_atom_Å": {"Se": [2.47, 2.47, 2.47, 2.47]}, "by_charge": {"0": {"nearest_atoms_Å": {"Se": [2.41, 2.43, 2.43, 2.46]}, "guest_off_its_site_Å": 0.02, "largest_move_of_a_host_atom_Å": 0.08, "the_cell's_moment_μB": 1, "moment_on_the_guest_μB": 0.46, "highest_filled_orbital": {"eV": -0.05, "percent_on_the_guest": 5}, "lowest_empty_orbital": {"eV": 0.83, "percent_on_the_guest": 44}}, "-1": {"nearest_atoms_Å": {"Se": [2.43, 2.45, 2.45, 2.45]}, "guest_off_its_site_Å": 0.01, "largest_move_of_a_host_atom_Å": 0.05, "the_cell's_moment_μB": 0, "highest_filled_orbital": {"eV": 0.37, "percent_on_the_guest": 33}, "lowest_empty_orbital": {"eV": 3.44, "percent_on_the_guest": 1}}}}, "DD-RSH-CAM": {"moments_and_shares": "Hirshfeld's and Voronoi's, in our DFT code", "nearest_atoms_of_the_replaced_atom_Å": {"Se": [2.47, 2.47, 2.47, 2.47]}, "by_charge": {"0": {"nearest_atoms_Å": {"Se": [2.43, 2.47, 2.47, 2.49]}, "guest_off_its_site_Å": 0.01, "largest_move_of_a_host_atom_Å": 0.04, "the_cell's_moment_μB": 1, "moment_on_the_guest_μB": 0.9, "highest_filled_orbital": {"eV": -0.13, "percent_on_the_guest": 1}, "lowest_empty_orbital": {"eV": 3.63, "percent_on_the_guest": 75}}, "-1": {"nearest_atoms_Å": {"Se": [2.45, 2.46, 2.46, 2.47]}, "guest_off_its_site_Å": 0.01, "largest_move_of_a_host_atom_Å": 0.05, "the_cell's_moment_μB": 0, "highest_filled_orbital": {"eV": 0.2, "percent_on_the_guest": 16}, "lowest_empty_orbital": {"eV": 4.14, "percent_on_the_guest": 1}}}}}, "structure": {"host": {"relaxed_in": "r²SCAN", "relaxed_by": "our DFT code", "cell": {"a": 11.404}, "sites": [["Mg", "4a", 0, 0, 0], ["Zn", "4b", 0.5, 0.5, 0.5], ["Zn", "24g", 0.0001, 0.25, 0.25], ["Se", "16e", 0.128, 0.128, 0.128], ["Se", "16e", 0.6251, 0.6251, 0.6251]], "starting_structure": "an ordered model of a disordered alloy, made by putting other elements into a structure from the Materials Project or the Crystallography Open Database and relaxing it with the learned potential PET-OMat"}, "defect_in_r²SCAN": {"supercell_vectors_Å": [[0.0, 11.404, 0.0], [-11.404, 0.0, 0.0], [0.0, 0.0, 11.404]], "the_16_nearest_atoms_from_the_guest_by_charge_Å": {"0": [["Se", 1.41, 1.41, 1.4], ["Se", 1.47, -1.42, -1.35], ["Se", -1.42, 1.47, -1.36], ["Se", -1.41, -1.42, 1.46], ["Zn", 0.02, -2.83, -2.79], ["Zn", -2.83, 0.02, -2.79], ["Zn", -0.01, 2.85, -2.81], ["Zn", 2.86, -0.02, -2.8], ["Zn", -2.84, -2.85, 0.07], ["Zn", 2.84, -0.02, 2.85], ["Zn", -0.02, 2.84, 2.86], ["Zn", 2.85, 2.85, 0.0], ["Zn", -0.02, -2.85, 2.87], ["Zn", -2.85, -0.02, 2.87], ["Zn", -2.88, 2.88, 0.03], ["Zn", 2.88, -2.88, 0.03]], "-1": [["Se", -1.38, -1.39, 1.39], ["Se", -1.39, 1.41, -1.4], ["Se", 1.41, -1.39, -1.39], ["Se", 1.41, 1.4, 1.4], ["Zn", -2.81, -2.82, 0.03], ["Zn", -2.82, -0.02, 2.82], ["Zn", 0.04, -2.82, -2.82], ["Zn", -0.02, -2.81, 2.83], ["Zn", -2.82, 0.03, -2.82], ["Zn", -0.02, 2.83, -2.82], ["Zn", 0.04, 2.83, 2.83], ["Zn", 2.83, -0.03, -2.82], ["Zn", -2.82, 2.84, -0.03], ["Zn", 2.83, 2.83, 0.04], ["Zn", 2.84, -2.82, -0.03], ["Zn", 2.84, 0.03, 2.83]]}}}, "notes": {"on all the methods": ["Charges from +1 to −3 were calculated, in a supercell of 64 atoms whose images lie 11.4 Å apart. There, at one mean-value k-point, away from Γ, VASP relaxed 42 defect structures with PBEsol, and then, with r²SCAN, the best at each charge that the defect held. A relaxation stops, often at its first step in the second functional, once it is predicted to gain under 4 meV more in the first or 8 meV in the second (16 after its first step), and that gain is counted. One that runs out of steps may have up to 50 meV left. The size correction (after Kumagai and Oba) uses a static permittivity of 9.2. Of the structures in PBEsol, 8 began from random distortions on the reported site, at charges of 0 and −1. Where PBEsol left other forms near the best there, the lowest few were relaxed in r²SCAN too. That stage found no clearly lower state that is counted. Each of two sites of Zn had its own search through the charges. The numbers here are for the site Zn1, on which the defect costs least in r²SCAN, to within 0.05 eV, at a charge of 0.", "The levels on the other site are only for information, and are from r²SCAN's energies in the first supercell, counted from HSE06's valence-band top. On Zn2 it costs 0.02 eV more in mid-gap, and has (0/−1) at 1.22 eV.", "Only the nearest neighbours are listed, so longer bonds may be left out.", "An element's sites are numbered in the order in which the structure lists them.", "Every value leaves out spin–orbit coupling, which in r²SCAN narrows the host's gap by 0.12 eV (6%).", "The host was relaxed with its symmetry kept. On a coarser k-mesh that both codes took, VASP's gap with the supercell's PAW files differs from our DFT code's in HSE06 by −0.019 eV (−0.7%), and in DD-RSH-CAM by −0.023 eV (−0.7%).", "DD-RSH-CAM's share of exact exchange comes from the electronic permittivity in r²SCAN, and wasn't made self-consistent. Fitted to the screening in the random-phase approximation on r²SCAN's bands, its inverse range is 1.22 Å⁻¹.", "The search can still miss a lower structure. In 91 settled defects of a random sample, twelve further random starting structures at each charge that they held lowered the least energy at some Fermi level by over 0.1 eV in 11, in r²SCAN's first supercell. The median of those falls was 0.4 eV (17% of the gap), and the largest 1.9 eV. Counting unstable charges too, 27 of 424 states fell by over 0.1 eV. This record's values include no such further random structures.", "To scale any error here, 0.1 eV is 4% of this crystal's gap in HSE06. The tests and other runs of ours that the methods' notes cite mostly used earlier builds of the programs."], "on r²SCAN": ["Aligned by the mean electrostatic potential, HSE06's valence-band top lies 0.34 eV below r²SCAN's, and its conduction-band bottom 0.20 eV above r²SCAN's, whose gap is 1.95 eV with the supercell's settings. Unless it is said below, a deep level stays put while those edges move, so its depth changes by that edge's shift.", "With r²SCAN, VASP also relaxed the states that are stable or nearly so in a larger supercell, of 128 atoms whose images lie 16.1 Å apart, and corrected them likewise. That changed their energies by +0.02 eV at 0, −0.02 eV at 0 with the hole trapped and +0.03 eV at −1. The results include those changes, while the structures and the relaxation that follows a capture are the first cell's. Any other charge takes the change of the nearest one that was repeated without a trapped carrier. Counting from the valence-band top, the first cell alone gave (0/−1) at 1.16 eV.", "At the level (0/−1) the hole is localised on a single Cu (one with 4 Se neighbours). Its energy is taken from the orbital that it empties, in the distorted cell with that orbital filled, since r²SCAN would spread it out, and moves with the valence-band top from r²SCAN to HSE06. It isn't known whether the defect can turn positive, since no starting structure put a second hole into the first one's distortion.", "At a charge of −1, it has 4 Se at 2.42 Å, where Zn had 4 Se at 2.47 Å. At a charge of 0 the defect has the localised hole. 69% of its orbital is on one Cu, with 10% on one Se nearby. The Cu's 4 bonds to Se, of 2.42 Å, lengthen by between 0.01 and 0.07 Å.", "These energies put the crystal 8 meV per atom above its competing phases of other formulas, which is within the functional's error, so it is taken as level with them, which narrows the chemical potentials' range or fixes them.", "At a charge of 0 the defect can capture an electron from the conduction-band bottom, which frees 1.28 eV. The atoms then move, by 2.1 amu^½ Å in mass-weighted distance, and give 0.18 eV to phonons, so the emission peaks at 1.10 eV. Of that relaxation, 0.08 eV is the correction for the cell's size, mostly for the ions' polarisation beyond it. The motion and its forces are only those within the cell. By the forces that set off that motion, the phonons' mean energy is 22 meV, and so the Huang–Rhys factor is 8.0. That makes the band 0.15 eV wide at half its height in the cold, and 0.23 eV at 300 K. The two states' parabolas cross 1.7 eV up, which is the classical barrier to capture without light. Any error in HSE06's gap passes into these energies. Stiff modes rule the phonons' mean energy, so the Huang–Rhys factor is a lower bound. This isn't the light of a transition within Cu's own d or f shells, which wasn't calculated. In our tests of an earlier version of this method in GaN, emission peaks were 0.15 to 0.9 eV too low, or 4 to 26% of its gap.", "Where Cu has a partly filled d or f shell, its levels are less sure, since r²SCAN misplaces such a shell.", "With the Fermi level less than 0.96 eV below the conduction-band bottom its energy is below zero, so it would form until it had pushed the Fermi level back.", "HSE06 often makes so wide a gap too narrow, by a few tenths of an eV or, in the widest, by over 2 eV, so levels may lie further from one edge or both than is given, and one just inside the true gap may be missed. The edges' error also passes into the formation energies of charged states, and of those with a shallow or localised carrier.", "The chemical potentials rest on energies at 0 K in r²SCAN, by our DFT code, of the elements, the host and any competing phases, each relaxed within its symmetry and searched for lower magnetic states in small cells. Those phases were picked from lists of known and predicted crystals by earlier calculations and learned potentials' estimates, so one may have been missed. Unmeasured cells that seem to be only the host with a little of the guest weren't counted.", "The formation energy depends only on the difference between the two chemical potentials, and other pairs may give the same."], "on HSE06": ["Our DFT code then relaxed the perfect cell and four of the defect's structures in HSE06, on the same lattice. The perfect cell's atoms hardly moved. The valence-band top and the gap of 2.50 eV are HSE06's by our DFT code for the crystal's own cell, whose atoms were relaxed likewise, but on a k-mesh and with its symmetry kept. That hardly changed the gap.", "At each structure's end our DFT code searched for a lower electronic state, with the net spin free. The atoms were held in that search, so it can miss a state that is lower only once they have moved. For the states that count it found none more than 0.03 eV lower.", "With r²SCAN, VASP also relaxed the states that are stable or nearly so in a larger supercell, of 128 atoms whose images lie 16.1 Å apart, and corrected them likewise. That changed their energies by −0.02 eV at 0 and +0.03 eV at −1. HSE06 wasn't run in that cell, and its energies at those charges are given the same changes. Any other charge takes the change of the nearest one that was repeated without a trapped carrier. Where its own hole is spread and not trapped, that state takes the change of the one without it.", "As the Fermi level rises through the gap, the defect's charge goes from 0 to −1. (0/−1) lies 0.80 eV above the valence-band top and 1.70 eV below the conduction-band bottom. No positive state was found to be stable in the gap (but no starting structure put a second hole into the first one's distortion).", "Counting from the valence-band top, the study from r²SCAN's energies, in the same gap, has (0/−1) at 1.22 eV. That study's energy at a charge of 0 isn't plain r²SCAN's, whose self-interaction tends to spread a carrier. The trapped hole's energy is taken from its orbital, as calculated in the same structure without that carrier.", "At a charge of −1, it has 4 Se at 2.45 Å, where Zn had 4 Se at 2.47 Å. At a charge of 0, with one unpaired electron and 45% of the atoms' spin on one Cu, it has 4 Se at 2.41 to 2.46 Å, where Zn had 4 Se at 2.47 Å.", "The defect's own relaxation in HSE06 gained 0.01 eV at 0 and 0.01 eV at −1. With self-interaction taken out, the study in r²SCAN traps a hole 1.22 eV from the valence-band top, at a charge of 0. Methods can differ by half an eV or more on such a carrier, even on one structure.", "At a charge of 0 the defect can capture an electron from the conduction-band bottom, which frees 1.70 eV. The atoms then move, by 1.9 amu^½ Å in mass-weighted distance, and give 0.20 eV to phonons, so the emission peaks at 1.50 eV. Of that relaxation, 0.08 eV is the correction for the cell's size, mostly for the ions' polarisation beyond it. The motion and its forces are only those within the cell. By the forces that set off that motion, the phonons' mean energy is 24 meV, and so the Huang–Rhys factor is 8.2. That makes the band 0.16 eV wide at half its height in the cold, and 0.25 eV at 300 K. The two states' parabolas cross 2.9 eV up, which is the classical barrier to capture without light. Any error in HSE06's gap passes into these energies. Stiff modes rule the phonons' mean energy, so the Huang–Rhys factor is a lower bound. This isn't the light of a transition within Cu's own d or f shells, which wasn't calculated. This hybrid's light, as it's calculated here, wasn't checked against measurement.", "Where Cu has a partly filled d or f shell, its levels are less sure, since its starting structures and spins come from semilocal functionals, and a hybrid too can misplace such a shell.", "These further numbers aren't settled. A state at a charge of +1 isn't counted, since a carrier is held only weakly or loosely, and a distortion that wasn't calculated might trap it. If it is counted, then by HSE06's own states, at +1, 0 and −1, the uncounted state at a charge of +1 misses being stable by 0.07 eV. The energy of so spread a hole depends on the cell. At its one k-point, the perfect crystal's highest filled level lies 0.13 eV below the valence-band top, and the hole gains up to 0.09 eV by exchange with itself.", "HSE06 often makes so wide a gap too narrow, by a few tenths of an eV or, in the widest, by over 2 eV, so levels may lie further from one edge or both than is given, and one just inside the true gap may be missed."], "on DD-RSH-CAM": ["Our DFT code then relaxed the perfect cell and four of the defect's structures in DD-RSH-CAM, on the same lattice. The perfect cell's atoms moved by up to 0.01 Å, which gained 0.02 eV, and the defect's structures were given the same moves beforehand. The valence-band top and the gap of 3.20 eV are DD-RSH-CAM's by our DFT code for the crystal's own cell, whose atoms were relaxed likewise, but on a k-mesh and with its symmetry kept. That hardly changed the gap. DD-RSH-CAM's share of exact exchange falls from 100% at short range to 16% at long range, which is the inverse of the crystal's electronic permittivity, and is half way between at 0.4 Å.", "At each structure's end our DFT code searched for a lower electronic state, with the net spin free. The atoms were held in that search, so it can miss a state that is lower only once they have moved. For the states that count it found none more than 0.03 eV lower.", "With r²SCAN, VASP also relaxed the states that are stable or nearly so in a larger supercell, of 128 atoms whose images lie 16.1 Å apart, and corrected them likewise. That changed their energies by −0.02 eV at 0 and +0.03 eV at −1. DD-RSH-CAM wasn't run in that cell, and its energies at those charges are given the same changes. Any other charge takes the change of the nearest one that was repeated without a trapped carrier. Where its own hole is spread and not trapped, that state takes the change of the one without it.", "As the Fermi level rises through the gap, the defect's charge goes from 0 to −1. (0/−1) lies 1.84 eV above the valence-band top and 1.36 eV below the conduction-band bottom. No positive state was found to be stable in the gap (but no starting structure put a second hole into the first one's distortion).", "Counting from the valence-band top, the study from r²SCAN's energies, in HSE06's gap of 2.5 eV, has (0/−1) at 1.22 eV. That puts (0/−1) 1.28 eV below HSE06's conduction-band bottom. That study's energy at a charge of 0 isn't plain r²SCAN's, whose self-interaction tends to spread a carrier. The trapped hole's energy is taken from its orbital, as calculated in the same structure without that carrier.", "At a charge of −1, it has 4 Se at 2.46 Å, where Zn had 4 Se at 2.47 Å. At a charge of 0, with one unpaired electron and 90% of the atoms' spin on one Cu, it has 4 Se at 2.43 to 2.49 Å, where Zn had 4 Se at 2.47 Å.", "In DD-RSH-CAM some of the charge is in a band at a charge of +1, so that state is left out.", "The defect's own relaxation in DD-RSH-CAM gained 0.05 eV at 0 and 0.02 eV at −1. With self-interaction taken out, the study in r²SCAN traps a hole 1.22 eV from the valence-band top, at a charge of 0. Methods can differ by half an eV or more on such a carrier, even on one structure.", "At a charge of 0 the defect can capture an electron from the conduction-band bottom, which frees 1.36 eV. The atoms then move, by 1.5 amu^½ Å in mass-weighted distance, and give 0.20 eV to phonons, so the emission peaks at 1.16 eV. Of that relaxation, 0.09 eV is the correction for the cell's size, mostly for the ions' polarisation beyond it. The motion and its forces are only those within the cell. By the forces that set off that motion, the phonons' mean energy is 25 meV, and so the Huang–Rhys factor is 7.9. That makes the band 0.17 eV wide at half its height in the cold, and 0.25 eV at 300 K. The two states' parabolas cross 1.7 eV up, which is the classical barrier to capture without light. Any error in DD-RSH-CAM's gap passes into these energies. Stiff modes rule the phonons' mean energy, so the Huang–Rhys factor is a lower bound. This isn't the light of a transition within Cu's own d or f shells, which wasn't calculated. This hybrid's light, as it's calculated here, wasn't checked against measurement.", "Where Cu has a partly filled d or f shell, its levels are less sure, since its starting structures and spins come from semilocal functionals, and a hybrid too can misplace such a shell.", "These further numbers aren't settled. A state at a charge of +1 isn't counted, since some of the charge is in a band. If it is counted, then by DD-RSH-CAM's own states, at +1, 0 and −1, (+1/0) lies 0.02 eV above the valence-band top. The energy of so spread a hole depends on the cell. At its one k-point, the perfect crystal's highest filled level lies 0.13 eV below the valence-band top, and the hole gains up to 0.26 eV by exchange with itself."]}, "run_times": ["HSE06 single point, with a search for lower states, in our DFT code, 2 runs (64 atoms): 194 to 500 s each on 8 vCPUs (Intel Xeon).", "HSE06 relaxation, with a search for lower states, in our DFT code, 5 runs (64 atoms): 137 to 2,041 s each on 8 vCPUs (AMD EPYC, Intel Xeon).", "HSE06 band edges of the host in our DFT code, 2 runs (16 atoms): 35 to 50 s each on 16 vCPUs (AMD EPYC, Intel Xeon).", "HSE06 relaxation of the host's own cell in our DFT code (16 atoms): 105 s on 8 vCPUs (Intel Xeon).", "DD-RSH-CAM single point, with a search for lower states, in our DFT code, 2 runs (64 atoms): 190 to 1,095 s each on 8 vCPUs (Intel Xeon).", "DD-RSH-CAM relaxation, with a search for lower states, in our DFT code, 5 runs (64 atoms): 589 to 11,645 s each on 8 vCPUs (AMD EPYC, Intel Xeon).", "DD-RSH-CAM band edges of the host in our DFT code, 2 runs (16 atoms): 53 to 81 s each on 16 vCPUs (AMD EPYC, Intel Xeon).", "DD-RSH-CAM relaxation of the host's own cell in our DFT code (16 atoms): 224 s on 8 vCPUs (Intel Xeon).", "HSE06 single point of a reference in our DFT code, 2 runs (1 to 2 atoms): 14 to 20 s each on 8 vCPUs (AMD EPYC).", "r²SCAN single point, with a search for lower states, in our DFT code, 3 runs (64 atoms): 57 to 120 s each on 8 vCPUs (AMD EPYC, Intel Xeon).", "r²SCAN single point of a reference in our DFT code, 2 runs (1 to 2 atoms): 4 s each on 8 vCPUs (AMD EPYC)."]}